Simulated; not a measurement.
{"formula": "SrMg2Sb2", "space_group": "P-3m1", "property": "point defect", "of": {"defect": "Mg on Sr's site"}, "method": {"name": "r²SCAN+rVV10 supercell at one k-point, searched from several starting structures in PBEsol, corrected for its size, and set against HSE06's band edges", "program": "VASP 6.6.1, with our DFT code for the band edges and the permittivity, and pydefect 0.10.1 for the correction"}, "notes": ["Charges from +2 to −2 were calculated, in a supercell of 50 atoms whose images lie 11.3 Å apart. There, at one mean-value k-point, away from Γ, VASP relaxed 15 defect structures with PBEsol, and then, with r²SCAN+rVV10, the best at each charge that the defect held. A relaxation stops, often at its first step in the second functional, once it is predicted to gain under 4 meV more in the first or 8 meV in the second, and that gain is counted. One that runs out of steps may have up to 50 meV left. The size correction (after Kumagai and Oba) uses a static permittivity of 13.2 to 14.6 by axis.", "An electron that might trap itself beside it wasn't sought. Only the nearest neighbours are listed, so longer bonds may be left out.", "The remaining notes are on the crystal's structure and ground state.", "The gap in r²SCAN+rVV10 is typically 20 to 30% too narrow, by our tests.", "With spin–orbit coupling a gap in r²SCAN+rVV10 is usually too narrow, so it needn't be nearer the real one than the gap without."], "values": {"host_band_gap_eV": 1.5, "stable_charges": [0], "transition_levels": [], "formation_energy_with_fermi_level_at_valence_band_top_eV": {"0": 0.41}, "formation_energy_with_fermi_level_in_mid_gap_eV": 0.41, "growth_for_these_energies": {"favours_the_defect": "most", "chemical_potentials_from_elements_at_0_K_eV": {"Mg": 0.0, "Sr": -2.2}, "in_equilibrium_with": ["solid Mg₃Sb₂ from the Materials Project"]}, "opposite_growth": {"chemical_potentials_from_elements_at_0_K_eV": {"Mg": 0.0, "Sr": -0.95}, "in_equilibrium_with": ["solid Sr₂MgSb₂ from OQMD"], "adds_to_formation_energy_eV": 1.24}}, "structure": {"cell": {"a": 4.708, "c": 7.821}, "sites": [["Sr", "1a", 0, 0, 0], ["Mg", "2d", "1/3", "2/3", 0.3723], ["Sb", "2d", "1/3", "2/3", 0.7429]], "relaxed_in": "r²SCAN+rVV10", "starting_structure": "a measured one from the Crystallography Open Database"}, "ground_state": {"method": "r²SCAN+rVV10", "program": "our DFT code", "energy_above_hull_meV_per_atom": 0, "magnetic_order": "none"}, "notes_on_the_results": {"notes": ["Aligned by the mean electrostatic potential, HSE06's valence-band top lies 0.18 eV below r²SCAN+rVV10's, and its conduction-band bottom 0.04 eV above r²SCAN+rVV10's, whose gap is 1.28 eV with the supercell's settings. These values leave out spin–orbit coupling, which narrows the ground state's gap by 0.21 eV. Unless it is said below, a deep level stays put while those edges move, so its depth changes by that edge's shift.", "The defect is neutral at every Fermi level, with no level in the gap.", "At a charge of 0, it has 6 Sb at 3.24 to 3.29 Å and 6 Mg at 3.97 to 4.00 Å, where Sr had 6 Sb at 3.38 Å and 6 Mg at 3.98 Å."], "on_the_method": {"known_error": "This sort of defect wasn't checked systematically, but donors' levels deeper than 0.1 eV were 0.4 eV from measured ones on average, and anion vacancies' 0.6 eV; formation energies were 0.5 eV off for Schottky and Frenkel pairs, nearly all in halides, and a like calculation of neutral oxygen vacancies was 0.8 eV off."}}, "run_times": {"this_property": ["Our DFT code, r²SCAN single point, 2 runs (5 atoms): 5 s (75 k-points) and 7 s (288 k-points) on 4 vCPUs (AMD EPYC).", "Our DFT code, r²SCAN single point with band energies, 2 runs (5 atoms, 75 k-points): 6 s (bands at 22 k-points) and 9 s (bands at 68 k-points) on 4 vCPUs (AMD EPYC).", "Our DFT code, HSE06 single point with band energies (5 atoms, 144 k-points, bands at 1 k-point): 16 s on 16 vCPUs (AMD EPYC).", "Our DFT code, r²SCAN single point with band energies (5 atoms, 144 k-points, bands at 4 k-points): 3 s on 4 vCPUs (AMD EPYC).", "Our DFT code, r²SCAN DFPT Γ-point phonons, permittivity and Born charges with their ground state (5 atoms, 144 k-points, 405-point k-mesh for the density and further k-points of its own for the field's response): 48 s on 16 vCPUs (Intel Xeon).", "pydefect, finite-size charge corrections, 12 runs: 2 to 3 s each on 4 vCPUs (AMD EPYC), summing to 26 s.", "Its runs, timed or not, include those on the perfect crystal, and any on an element, but not those behind its hull of competing phases."]}}